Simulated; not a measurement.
{"formula": "Nb6MnSn", "space_group": "Pm-3", "property": "Bader charges", "method": {"name": "r²SCAN, with Bader's analysis of the density", "program": "our DFT code", "known_error": "In our tests on over 100 crystals, our DFT code's and VASP's mean charges of an element differed by 0.01 e in the median, and by about 0.3 e at most, in perchlorates, where our DFT code's match a calculation with all the electrons."}, "notes": ["A Bader charge is not an oxidation state: in a salt it's usually smaller, and in an alloy it also counts how the atoms share the space.", "Our own script averages the atoms' charges, and gives any maximum of the density on a bond between two like atoms of a non-metal or metalloid to those atoms.", "Electrons between the atoms, as in an electride, count as an atom's unless the density has a maximum there.", "The values leave out spin–orbit coupling.", "The remaining notes are on the crystal's structure and ground state.", "r²SCAN can give a metal moments that are too large, or that the real one lacks, and can choose the wrong order."], "structure": {"cell": {"a": 5.237}, "sites": [["Nb", "6f", 0.2418, 0, 0.5], ["Mn", "1a", 0, 0, 0], ["Sn", "1b", 0.5, 0.5, 0.5]], "relaxed_in": "r²SCAN", "starting_structure": "a calculated one from the Alexandria database"}, "values": {"mean_charges_e": {"Nb": 0.25, "Mn": -0.43, "Sn": -1.05}, "mean_basin_volumes_Å3": {"Nb": 17.6, "Mn": 16.1, "Sn": 22.2}}, "ground_state": {"method": "r²SCAN", "program": "our DFT code", "energy_above_hull_meV_per_atom": 14, "magnetic_order": "ferromagnetic"}, "run_times": {"this_property": ["Our DFT code, r²SCAN single point with Bader charges (8 atoms, 686 k-points, spin-polarised): 46 s on 4 vCPUs (AMD EPYC)."]}}